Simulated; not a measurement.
{"formula": "VO(SO4)·H2O", "space_group": "P2_12_12_1", "property": "relaxed structure and formation energy", "method": {"name": "r²SCAN+U (U = 1 eV on V)", "program": "dft", "known_error": "On oxides and halides with a U in our tests, it missed measured formation enthalpies by 0.03 eV per atom and volumes by 1% on average. Its competing phases and elements may have used any of our builds. Put on one zero, their energies agreed within 0.13 meV per atom in nine of ten, but about one magnetic run in fifty ended in another state."}, "notes": ["A learned potential took the relaxation's first steps, and DFT finished it. No distortion of lower symmetry was looked for, except any that an order of spins or orbitals brings, so the crystal may be unstable against one.", "The hull is built from a list of measured and predicted phases of these elements, in the same method. Most of those were relaxed by a learned potential and then loosely by DFT, which in a few left the potential's cell as it was.", "The energies of the metals with a U, and of O₂, F₂ and Cl₂, each have a shift that is fitted to measured formation enthalpies.", "The formation energy leaves out zero-point energy, which matters with so much hydrogen.", "A label such as H1 counts that element's sites, in the structure's order.", "The formation energy is relative to V's fitted energy, H₂ molecules, orthorhombic S₈ and O₂'s fitted energy.", "Our list of phases has no other structure of this formula, so none was compared.", "In our tests on six oxides and oxyhalides of Ti or V with one d electron, the gap in r²SCAN with a U was 0.1 to 0.7 eV too narrow in three, but about 0.8 too wide in the three whose measured gaps are only 0.1 to 0.2 eV.", "r²SCAN+U can choose the wrong magnetic order, or give one to a crystal that really has none.", "A U can give moments to a compound with one d electron that really has none, as it does the metal SrVO₃, and VO₂, whose ions really pair."], "caution": "Some of these results are doubtful; see the notes after them.", "values": {"formation_energy_eV_per_atom": -1.693, "energy_above_hull_meV_per_atom": 0, "band_gap_eV": 1.38, "gap_is_direct": true, "least_direct_gap_eV": 1.38, "density_g_per_cm3": 2.86, "volume_Å3_per_atom": 10.53, "magnetic_order": "ferromagnetic", "kind_of_order_is_decided_in_this_method": false, "net_moment_μB_per_formula_unit": 1.0, "dimensions_of_bonding": 3, "is_polar": false, "nearest_neighbours_Å": {"H–O": 0.98, "S–O": 1.46, "V–O": 1.64}, "neighbours": {"V": "6 O (1 at 1.64 and 5 at 1.96 to 2.04 Å) [VO₆ octahedron, uneven bonds, angles 83 to 99°]", "H1 and H2": "1 O at 0.98 Å, facing 1 O at 1.81 to 1.94 Å (O–H···O 161 to 166°)", "S": "4 O (1 at 1.46, 1 at 1.47 and 2 at 1.49 Å)", "O1": "2 V at 1.64 and 1.96 Å (168° apart)", "O2, O3 and O6": "1 S at 1.47 to 1.49 Å and 1 V at 1.99 to 2.04 Å (S–O–V 135 to 157°)", "O4": "1 S at 1.46 Å", "O5": "2 H at 0.98 Å (111° apart) and 1 V at 2.04 Å"}, "shortest_distances_of_other_pairs_Å": {"V–V": 3.58}, "lowest_mixture_of_other_formulas": [{"formula": "VO(SO4)·3H2O", "space_group": "P2_1/c", "share_of_atoms": 0.533, "formation_energy_eV_per_atom": -1.475, "structure_is_from": "the Materials Project"}, {"formula": "VO(SO4)", "space_group": "Pnma", "share_of_atoms": 0.467, "formation_energy_eV_per_atom": -1.928, "structure_is_from": "the Materials Project"}], "energy_above_that_mixture_meV_per_atom": -6}, "structure": {"cell": {"a": 5.022, "b": 8.566, "c": 9.787}, "sites": [["V", "4a", 0.2366, 0.2052, 0.3755], ["H", "4a", 0.0618, 0.0698, 0.9538], ["H", "4a", 0.1194, 0.9264, 0.4691], ["S", "4a", 0.2353, 0.5799, 0.3205], ["O", "4a", 0.0165, 0.7363, 0.0223], ["O", "4a", 0.0391, 0.1364, 0.2089], ["O", "4a", 0.0766, 0.3343, 0.7333], ["O", "4a", 0.2135, 0.395, 0.9656], ["O", "4a", 0.2295, 0.0262, 0.921], ["O", "4a", 0.2472, 0.588, 0.7834]], "relaxed_in": "r²SCAN+U (U = 1 eV on V)", "before_relaxation": {"source": "a guess, made by putting other elements into another crystal's structure, and relaxing or resizing it with learned potentials", "space_group": "P2_12_12_1", "cell": {"a": 5.101, "b": 8.709, "c": 9.974}, "sites": [["V", "4a", 0.2308, 0.2048, 0.3788], ["H", "4a", 0.0778, 0.0649, 0.9609], ["H", "4a", 0.1053, 0.9328, 0.4748], ["S", "4a", 0.2407, 0.5733, 0.3141], ["O", "4a", 0.0159, 0.7391, 0.0176], ["O", "4a", 0.0226, 0.1314, 0.2213], ["O", "4a", 0.0626, 0.3507, 0.7303], ["O", "4a", 0.217, 0.397, 0.956], ["O", "4a", 0.2428, 0.0217, 0.9291], ["O", "4a", 0.2488, 0.5937, 0.7845]]}}, "notes_on_the_results": {"notes": ["Through its 6 O, V shares corners with 2 V (V–O–V 168°) and 3 S. Through its 4 O, S shares corners with 3 V.", "The relaxed crystal is itself among the listed phases, one built by analogy with a form of TiH₂SO₆.", "The magnetic order is undecided, since the lowest states are too close to rank with confidence.", "The gap depends on the order: in r²SCAN+U and on the same k-points, another state, with opposed spins and no net moment, has a gap that is 0.11 eV wider.", "Occupations of the d shells' natural orbitals, out of 1 for each spin, with U = 1 eV on V: V, majority 0.95, 0.35, 0.34, 0.28, 0.24 and minority 0.30, 0.23, 0.20, 0.18, 0.08.", "The electrons with a U may settle in several states, and this is the lowest that a search found in this cell.", "The band gap is direct, at Γ. Both edges of the gap belong to the majority spin. The valence bands are as high at a point near k = (0.39, 0, 0), to within 0.01 eV. Here k is in the reciprocal axes of the conventional cell."]}, "run_times": {"relaxation_and_ground_state": ["The learned potential PET-OMat, first guess at the structure, which DFT may not use (40 atoms): 10 s on 4 vCPUs (Intel Xeon).", "r²SCAN+U single point, 23 runs (spin-polarised): from 8 s (40 atoms, 24 k-points, light settings) to 6.1 min (160 atoms, 24 k-points) on 16 vCPUs, summing to 20 min.", "r²SCAN+U single point, 3 runs (40 atoms, light settings): from 24 s (24 k-points) to 44 s (16 k-points, spin-polarised) on 4 vCPUs (Intel Xeon), summing to 1.8 min.", "r²SCAN+U search for the lowest filling of the orbitals, 2 runs (40 atoms, 8 k-points, spin-polarised, light settings): 48 to 49 s each on 4 vCPUs (Intel Xeon).", "r²SCAN+U relaxation, 3 runs (spin-polarised): from 88 s (40 atoms, 24 k-points, 9 steps) to 4.5 min (160 atoms, 8 k-points, 7 steps) on 16 vCPUs (Intel Xeon), summing to 8.7 min.", "r²SCAN+U single point with band energies, 2 runs (40 atoms, 96 k-points, spin-polarised): 69 s (bands at 11 k-points) and 1.9 min (bands at 55 k-points) on 16 vCPUs (Intel Xeon).", "Together these used 8.6 vCPU-hours."]}}